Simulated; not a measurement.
{"formula": "La5Mg4In4", "space_group": "I4/m", "property": "magnetic ground state among collinear orders", "method": {"name": "r²SCAN", "program": "dft", "known_error": "On metals with no moment on V to Ni or in an f shell in our tests, it told rightly whether a magnet has a net moment or is an antiferromagnet in 4 of 7, gave moments to 7 of 18 that have no magnetic order, and made weak magnets' moments several times too large. Its competing phases and elements may have used any of our builds. Put on one zero, their energies agreed within 0.13 meV per atom in nine of ten, but about one magnetic run in fifty ended in another state."}, "notes": ["The moments are spins alone, and a site's is that within a sphere whose radius is about 0.4 of its atom's shortest bond.", "A label such as La1 counts that element's sites, in the structure's order.", "The polarisation is averaged over about 0.1 eV."], "caution": "Some of these results are doubtful; see the notes after them.", "structure": {"cell": {"a": 12.786, "c": 4.75}, "sites": [["La", "2a", 0, 0, 0], ["La", "8h", 0.2962, 0.3677, 0], ["Mg", "8h", 0.1035, 0.5761, 0], ["In", "8h", 0.0555, 0.2576, 0]], "relaxed_in": "r²SCAN", "starting_structure": "a calculated one from the Alexandria database"}, "values": {"magnetic_order": "ferromagnetic", "kind_of_order_is_decided_in_this_method": true, "net_moment_μB_per_formula_unit": 2.54, "magnetisation_T": 0.076, "site_moments_μB": {"La1": 0.31, "La2": 0.17}, "spin_polarisation_at_fermi_level_percent": 38, "list_of_orders": [{"order": "parallel spins", "energy_meV_per_magnetic_atom": 0}, {"order": "another order (0.3 μB on only 1/5 of the La)", "energy_meV_per_magnetic_atom": 10.0}, {"order": "no moments", "energy_meV_per_magnetic_atom": 19.4}]}, "ground_state": {"method": "r²SCAN", "program": "dft", "energy_above_hull_meV_per_atom": 61}, "notes_on_the_results": {"notes": ["By their coarse meshes of k-points, the list's energies can be several meV off.", "In a separate calculation of its elastic constants at 0 K, a strain lowered the structure's energy, so it came out mechanically unstable. These values are for it undistorted.", "DFT often gives a metal weak moments that the real one lacks, so this one's may not be real.", "This is the lowest state found from nine collinear starts. The list's distances and energies, per La, are from rougher runs with fewer k-points, on the structure relaxed from parallel spins. With the full k-points, and relaxed only where that promised a gain, the best other state lies 10.9 meV per La higher."]}}